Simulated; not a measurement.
{"subject": "A step of wet etching: the Hf–O bond of Hf(OSiH₃)₂(OH)–OSiH₃, attacked in water by HF, with 3 further water molecules", "context": "The cluster is a free molecule that stands for one site of a silicate of Hf, with no lattice to hold it. A metal starts with at most four neighbours here, fewer than it has in many solids, and so may react far more easily than its film. Its levels include its uptake of water, which is taken to be fast, so they aren't like for like with a nonmetal's. It can take up only the case's own few waters, which it shares with any second metal, so it may still have too few. The etchant is met in dilute HF. Clusters and etchants are crossed systematically, so this needn't be a workable etch, and one step's rate isn't a film's etch rate.", "cluster_smiles": "[OH][Hf:1]([O][SiH3])([O][SiH3])[O:2][SiH3]", "etchant_smiles": "[FH:3]", "numbered_atoms": "1 is the centre, 2 leaves it, and 3 or an atom like it attacks. Protons on N, O, S and halogens are free to move, so the names are of the starting forms.", "total_charge": 0, "method": {"search": "A learned potential (OrbMol-v2), with a correction for the solvent that we fitted to DFT, searched at random for the complexes, intermediates and saddles, with protons passing directly or by way of the other molecules. It kept only paths on which the named etchant breaks the named bond, though a water may bind the centre too, and which leave the cluster's other bonds whole. So an attack by another of the molecules, on another bond or on a capping group may be faster. It also left out structures with a further bridge to a metal, which can be much lower. Most of that search ran on a quicker network that we taught to copy the potential, which then refined the lowest. A second search tried more of the waters on each metal, and other ways of sharing them and their protons, at the minima and saddles of the likelier paths, and a third did so again at those that then seemed to decide the barrier. DFT converged those that seemed clearly lower, and ωB97M-V chose among them. B3LYP-D4 binds each of a metal's ligands about 10 kJ/mol more weakly than ωB97M-V. That, and its liking for H₃O⁺, were then allowed for in choosing those forms, the paths and the side wells. All structures are closed shells, so no path by way of radicals, or of the solid's own electrons and holes, was searched.", "structures_and_vibrations": "B3LYP-D4 in PySCF, in a C-PCM continuum of water with SMD's radii (but at least 2 Å for metals), then converged the lowest candidates, followed each saddle downhill to both its ends by relaxations in short steps, and gave the vibrations, by differences of its forces. Its basis is def2-SVP on H to F, and def2-TZVP on heavier atoms without the main groups' f functions, with diffuse functions on N, chalcogens and halogens. Every structure, vibration and energy here is from DFT or beyond. ", "energies": "Final energies are single points by PySCF, in the def2-TZVPD basis with density fitting, in SMD's continuum of water at 25 °C, with SMD18's radii for Br and I and at least 2 Å for each metal. Elements past Kr have def2's scalar-relativistic core potentials, and there is no other relativity, no spin–orbit coupling and no counterpoise correction. The second continuum is C-PCM, with 1.2 times the van der Waals radii (1.32 Å for H, and at least 2.4 Å for metals) and no surface tensions. The values in a vacuum are on the same structures. There most ions with two or more negative charges don't bind their last electrons, which only the basis holds in. CCSD(T) is a composite estimate of its basis limit in a vacuum, with ωB97M-V's solvation energy added: Hartree–Fock in quadruple zeta, MP2's correlation extrapolated from triple and quadruple zeta (both by PySCF), and Psi4's DLPNO-CCSD(T) less its local MP2 in triple zeta, with its normal cut-offs, but for a tight one on pairs and looser ones on triples. The bases are jun-cc-pV(n+d)Z for H, B to F and Al to Cl, cc-pwCVnZ for the d block, and aug-cc-pwCVnZ less its highest diffuse shell for the heavier p block, with core potentials from Cu on. The d block's outer cores and the heavier p block's d shells are correlated, and other cores are frozen. On 14 small reactions of ours, the local approximation was 0.014 eV (0.6% of their mean size) from canonical CCSD(T) on average, and at most 0.04 eV (3%), and bound every complex a little too weakly.", "charges_and_bond_orders": "Charges, Wiberg's bond orders (both in intrinsic atomic orbitals) and frontier levels are ωB97M-V's in SMD. Atoms are numbered by their lines in that point's own structure, and angles are in degrees.", "free_energies": "A free energy adds to each method's energy the zero-point and thermal terms of a rigid rotor and harmonic oscillator, with Grimme's free-rotor entropy for soft modes, at 1 mol/L. Each state is the lowest arrangement that was found for it, with no symmetry number or entropy of conformers, so values are for one bond. Changes of conformer and of hydrogen bonds, the moves of protons away from an intermediate's centre or within the reactants' and products' complexes, and a metal's uptake of water are all taken to be fast.", "barriers_and_rates": "The barrier is the largest rise in free energy along the path, from the separate reactants, their complex, or any intermediate that is reached before that rise's top. B3LYP-D4, with estimated thermal terms, judges which minima off the path are so reached. But where such a minimum seemed deep enough to raise the barrier, and its way in lay within about 30 kJ/mol of that top, ωB97M-V at 25 °C settles it for all methods. Every method's barrier is along the path that is lowest by ωB97M-V, which needn't be its own lowest. Rates are Eyring's, with no tunnelling or recrossing. The continuum is that of pure water at 25 °C at every temperature, which is a rough stand-in for a hot or concentrated bath, and its own entropy is counted in the energy. Bringing molecules together costs a gas's entropy here, so a barrier from the separate reactants probably grows too fast with temperature, by roughly 15 kJ/mol in 100 K, and these rates give no reliable activation energy."}, "known_errors": "These calculations missed their check against measurements, in every method. On 31 measured rates of molecules in water, ωB97M-V's barriers are 13 kJ/mol (17%) off on average, which is over a hundredfold in rate. It orders 49 of 53 clearly different pairs of molecules' rates rightly, but its differences are about as far off as the measured ones are large. Against 19 etch rates of Si, Ge and their compounds, each taken as one site's barrier, it's 27 kJ/mol (30%) off, and orders only 16 of 21 clear pairs rightly, so it doesn't predict selectivities. Its 22 activation energies are 30 kJ/mol (51%) too low on average. No molecule tested an oxidation, fluoride's attack on Si, or any bond of Si or Ge but Si–O, and nothing tested HfO₂, ZrO₂, a low-k film or any III–V compound but AlN. For metals, ωB97M-V's barriers are 15 kJ/mol (29%) too low on average for eight exchanges on dissolved Al and Ga. Against nine etch rates of metals' oxides they are 44 (54%) too low, and order only 8 of 14 clear pairs rightly. In our own tests, three new searches in place of the one, with an earlier and less thorough way of following them up, moved 102 barriers by 4 kJ/mol (6%) on average, 13 of them by over 10, and by at most 26. Converging and vibrating the structures again in a triple-zeta basis on every atom moved 21 smaller cases' barriers by 1.2 kJ/mol (1.4%) on average, and by at most 4. The forces leave out the grid's response. Adding it, on a finer grid, moved 34 structures' free energies by 0.3 kJ/mol on average (0.4% of a typical barrier), and by at most 3.", "separate_reactants": {"about": "The zero of every level is the cluster alone at 1 mol/L, and the etchant together with its waters at 1 mol/L, each in the continuum. Its metal has taken up no more water there, so the other levels include any that it then binds.", "cluster": {"centre": "Hf2", "centre's_charge": 1.88, "centre's_neighbours": [{"atoms": "Hf2–O7", "group": "O(Si), which leaves", "length_ang": 1.974, "bond_order": 0.85, "charge": -0.94, "hydrogen_bonds_accepted": 0}, {"atoms": "Hf2–O1", "group": "OH", "length_ang": 1.988, "bond_order": 0.88, "charge": -0.87, "hydrogen_bonds_accepted": 0, "angle_from_the_leaving_atom": 110}, {"atoms": "Hf2–O3", "group": "O(Si)", "length_ang": 1.974, "bond_order": 0.84, "charge": -0.94, "hydrogen_bonds_accepted": 0, "angle_from_the_leaving_atom": 108}, {"atoms": "Hf2–O5", "group": "O(Si)", "length_ang": 1.975, "bond_order": 0.85, "charge": -0.94, "hydrogen_bonds_accepted": 0, "angle_from_the_leaving_atom": 110}], "highest_filled_eV": -10.66, "lowest_empty_eV": 0.574}, "etchant_with_its_waters": {"molecules": "HF + 3 H₂O", "highest_filled_eV": -11.694}}, "mechanism": "binding first: the metal takes a new group, beside its waters or in place of one, and the bond breaks afterwards", "lowest_path_found": [{"point": "the reactants' complex", "molecules": "HfSi₃H₁₅O₆⁺ + F⁻ + H₂O", "free_energy_at_25_C_kJ_per_mol": {"ωB97M-V": -57.2, "PBE0-D3(BJ)": -45.3, "r²SCAN-D4": -58.1, "LC-ωPBE-D3(BJ)": -55.3, "ωB97M-V in C-PCM": -69.6}, "energy_without_thermal_terms_by_ωB97M-V_kJ_per_mol": -133.9, "centre": "Hf2", "centre's_charge": 1.73, "centre's_neighbours": [{"atoms": "Hf2–O7", "group": "O(Si), which leaves", "length_ang": 1.989, "bond_order": 0.84, "charge": -0.92, "hydrogen_bonds_accepted": 0}, {"atoms": "Hf2–O1", "group": "OH₂", "length_ang": 2.257, "bond_order": 0.36, "charge": -0.71, "hydrogen_bonds_accepted": 0, "angle_from_the_leaving_atom": 88}, {"atoms": "Hf2–O3", "group": "O(Si)", "length_ang": 1.994, "bond_order": 0.82, "charge": -0.93, "hydrogen_bonds_accepted": 0, "angle_from_the_leaving_atom": 99}, {"atoms": "Hf2–O5", "group": "O(Si)", "length_ang": 1.993, "bond_order": 0.83, "charge": -0.93, "hydrogen_bonds_accepted": 0, "angle_from_the_leaving_atom": 100}, {"atoms": "Hf2–O10", "group": "OH₂", "length_ang": 2.28, "bond_order": 0.35, "charge": -0.72, "hydrogen_bonds_accepted": 0, "angle_from_the_leaving_atom": 92}, {"atoms": "Hf2–O12", "group": "OH₂", "length_ang": 2.266, "bond_order": 0.36, "charge": -0.71, "hydrogen_bonds_accepted": 0, "angle_from_the_leaving_atom": 166}]}, {"point": "saddle 1", "what": "Between the two ends of its descents, Hf2–F9 forms.", "unstable_mode_per_cm": "121i", "that_mode_mostly_changes": ["Hf2–F9"], "free_energy_at_25_C_kJ_per_mol": {"ωB97M-V": -14.1, "PBE0-D3(BJ)": 5.1, "r²SCAN-D4": -13.2, "LC-ωPBE-D3(BJ)": -8.3, "ωB97M-V in C-PCM": -27.1}, "energy_without_thermal_terms_by_ωB97M-V_kJ_per_mol": -99.3, "centre": "Hf2", "centre's_charge": 1.73, "centre's_neighbours": [{"atoms": "Hf2–O7", "group": "O(Si), which leaves", "length_ang": 2.007, "bond_order": 0.8, "charge": -0.93, "hydrogen_bonds_accepted": 0}, {"atoms": "Hf2–O1", "group": "OH₂", "length_ang": 2.244, "bond_order": 0.38, "charge": -0.71, "hydrogen_bonds_accepted": 0, "angle_from_the_leaving_atom": 98}, {"atoms": "Hf2–O3", "group": "O(Si)", "length_ang": 1.992, "bond_order": 0.82, "charge": -0.93, "hydrogen_bonds_accepted": 0, "angle_from_the_leaving_atom": 98}, {"atoms": "Hf2–O5", "group": "O(Si)", "length_ang": 2.004, "bond_order": 0.81, "charge": -0.93, "hydrogen_bonds_accepted": 0, "angle_from_the_leaving_atom": 88}, {"atoms": "Hf2–F9", "group": "F", "length_ang": 2.75, "bond_order": 0.14, "charge": -0.68, "hydrogen_bonds_accepted": 3, "angle_from_the_leaving_atom": 136}, {"atoms": "Hf2–O10", "group": "OH₂", "length_ang": 2.345, "bond_order": 0.29, "charge": -0.72, "hydrogen_bonds_accepted": 0, "angle_from_the_leaving_atom": 167}, {"atoms": "Hf2–O12", "group": "OH₂", "length_ang": 2.313, "bond_order": 0.31, "charge": -0.71, "hydrogen_bonds_accepted": 0, "angle_from_the_leaving_atom": 78}]}, {"point": "intermediate 1", "what": "an intermediate with the bond whole, and a new group other than water on the metal", "molecules": "HfSi₃H₁₃O₅F + 2 H₂O", "free_energy_at_25_C_kJ_per_mol": {"ωB97M-V": -86.1, "PBE0-D3(BJ)": -69.9, "r²SCAN-D4": -81.3, "LC-ωPBE-D3(BJ)": -83.4, "ωB97M-V in C-PCM": -105.4}, "energy_without_thermal_terms_by_ωB97M-V_kJ_per_mol": -163.6, "centre": "Hf2", "centre's_charge": 1.75, "centre's_neighbours": [{"atoms": "Hf2–O7", "group": "O(Si), which leaves", "length_ang": 2.075, "bond_order": 0.61, "charge": -0.98, "hydrogen_bonds_accepted": 1}, {"atoms": "Hf2–O1", "group": "OH₂", "length_ang": 2.273, "bond_order": 0.35, "charge": -0.71, "hydrogen_bonds_accepted": 0, "angle_from_the_leaving_atom": 83}, {"atoms": "Hf2–O3", "group": "O(Si)", "length_ang": 2.003, "bond_order": 0.8, "charge": -0.94, "hydrogen_bonds_accepted": 0, "angle_from_the_leaving_atom": 95}, {"atoms": "Hf2–O5", "group": "O(Si)", "length_ang": 2.0, "bond_order": 0.8, "charge": -0.93, "hydrogen_bonds_accepted": 0, "angle_from_the_leaving_atom": 93}, {"atoms": "Hf2–F9", "group": "F", "length_ang": 2.014, "bond_order": 0.65, "charge": -0.59, "hydrogen_bonds_accepted": 0, "angle_from_the_leaving_atom": 163}, {"atoms": "Hf2–O10", "group": "OH₂", "length_ang": 2.299, "bond_order": 0.33, "charge": -0.71, "hydrogen_bonds_accepted": 0, "angle_from_the_leaving_atom": 86}]}, {"point": "saddle 2", "what": "Between the two ends of its descents, H13 moves from O1 to O12, H26 moves from O11 to O7 and H29 moves from O12 to O11.", "unstable_mode_per_cm": "431i", "that_mode_mostly_changes": ["O12–H29", "O11–H29"], "free_energy_at_25_C_kJ_per_mol": {"ωB97M-V": -53.3, "PBE0-D3(BJ)": -44.2, "r²SCAN-D4": -60.0, "LC-ωPBE-D3(BJ)": -55.8, "ωB97M-V in C-PCM": -67.0}, "energy_without_thermal_terms_by_ωB97M-V_kJ_per_mol": -115.0, "centre": "Hf2", "centre's_charge": 1.72, "centre's_neighbours": [{"atoms": "Hf2–O7", "group": "O(Si), which leaves", "length_ang": 2.13, "bond_order": 0.52, "charge": -0.97, "hydrogen_bonds_accepted": 1}, {"atoms": "Hf2–O1", "group": "OH", "length_ang": 2.09, "bond_order": 0.63, "charge": -0.84, "hydrogen_bonds_accepted": 1, "angle_from_the_leaving_atom": 91}, {"atoms": "Hf2–O3", "group": "O(Si)", "length_ang": 2.005, "bond_order": 0.8, "charge": -0.94, "hydrogen_bonds_accepted": 0, "angle_from_the_leaving_atom": 92}, {"atoms": "Hf2–O5", "group": "O(Si)", "length_ang": 2.039, "bond_order": 0.71, "charge": -0.96, "hydrogen_bonds_accepted": 0, "angle_from_the_leaving_atom": 87}, {"atoms": "Hf2–F9", "group": "F", "length_ang": 2.026, "bond_order": 0.62, "charge": -0.61, "hydrogen_bonds_accepted": 0, "angle_from_the_leaving_atom": 172}, {"atoms": "Hf2–O10", "group": "OH₂", "length_ang": 2.331, "bond_order": 0.3, "charge": -0.69, "hydrogen_bonds_accepted": 0, "angle_from_the_leaving_atom": 86}], "other_changing_bonds": [{"atoms": "O1–H13", "length_ang": 1.503, "bond_order": 0.2}, {"atoms": "O7–H26", "length_ang": 1.51, "bond_order": 0.18}, {"atoms": "O11–H26", "length_ang": 1.037, "bond_order": 0.64}, {"atoms": "O11–H29", "length_ang": 1.155, "bond_order": 0.47}, {"atoms": "O12–H13", "length_ang": 1.037, "bond_order": 0.64}, {"atoms": "O12–H29", "length_ang": 1.268, "bond_order": 0.37}], "other_imaginary_modes_counted_as_real_per_cm": ["25i", "4i"]}, {"point": "intermediate 2", "what": "an intermediate with the bond whole, and a new group other than water on the metal", "molecules": "HfSi₃H₁₃O₅F + 2 H₂O", "free_energy_at_25_C_kJ_per_mol": {"ωB97M-V": -59.2, "PBE0-D3(BJ)": -41.4, "r²SCAN-D4": -51.7, "LC-ωPBE-D3(BJ)": -58.1, "ωB97M-V in C-PCM": -76.8}, "energy_without_thermal_terms_by_ωB97M-V_kJ_per_mol": -134.6, "centre": "Hf2", "centre's_charge": 1.72, "centre's_neighbours": [{"atoms": "Hf2–O7", "group": "OH(Si), which leaves", "length_ang": 2.317, "bond_order": 0.3, "charge": -0.85, "hydrogen_bonds_accepted": 0}, {"atoms": "Hf2–O1", "group": "OH₂", "length_ang": 2.264, "bond_order": 0.36, "charge": -0.7, "hydrogen_bonds_accepted": 0, "angle_from_the_leaving_atom": 83}, {"atoms": "Hf2–O3", "group": "O(Si)", "length_ang": 2.028, "bond_order": 0.72, "charge": -0.97, "hydrogen_bonds_accepted": 0, "angle_from_the_leaving_atom": 85}, {"atoms": "Hf2–O5", "group": "O(Si)", "length_ang": 2.016, "bond_order": 0.75, "charge": -0.95, "hydrogen_bonds_accepted": 0, "angle_from_the_leaving_atom": 82}, {"atoms": "Hf2–F9", "group": "F", "length_ang": 2.021, "bond_order": 0.62, "charge": -0.61, "hydrogen_bonds_accepted": 0, "angle_from_the_leaving_atom": 85}, {"atoms": "Hf2–O10", "group": "OH", "length_ang": 2.012, "bond_order": 0.84, "charge": -0.87, "hydrogen_bonds_accepted": 0, "angle_from_the_leaving_atom": 178}]}, {"point": "saddle 3", "what": "Between the two ends of its descents, Hf2–O7 breaks.", "unstable_mode_per_cm": "82i", "that_mode_mostly_changes": ["Hf2–O7"], "free_energy_at_25_C_kJ_per_mol": {"ωB97M-V": -25.8, "PBE0-D3(BJ)": -5.2, "r²SCAN-D4": -21.3, "LC-ωPBE-D3(BJ)": -21.4, "ωB97M-V in C-PCM": -43.3}, "energy_without_thermal_terms_by_ωB97M-V_kJ_per_mol": -107.3, "centre": "Hf2", "centre's_charge": 1.74, "centre's_neighbours": [{"atoms": "Hf2–O7", "group": "OH(Si), which leaves", "length_ang": 2.906, "bond_order": 0.1, "charge": -0.88, "hydrogen_bonds_accepted": 1}, {"atoms": "Hf2–O1", "group": "OH₂", "length_ang": 2.354, "bond_order": 0.29, "charge": -0.71, "hydrogen_bonds_accepted": 0, "angle_from_the_leaving_atom": 58}, {"atoms": "Hf2–O3", "group": "O(Si)", "length_ang": 1.999, "bond_order": 0.81, "charge": -0.93, "hydrogen_bonds_accepted": 0, "angle_from_the_leaving_atom": 71}, {"atoms": "Hf2–O5", "group": "O(Si)", "length_ang": 2.028, "bond_order": 0.73, "charge": -0.96, "hydrogen_bonds_accepted": 0, "angle_from_the_leaving_atom": 80}, {"atoms": "Hf2–F9", "group": "F", "length_ang": 1.991, "bond_order": 0.69, "charge": -0.57, "hydrogen_bonds_accepted": 0, "angle_from_the_leaving_atom": 160}, {"atoms": "Hf2–O10", "group": "OH₂", "length_ang": 2.341, "bond_order": 0.3, "charge": -0.69, "hydrogen_bonds_accepted": 0, "angle_from_the_leaving_atom": 127}, {"atoms": "Hf2–O11", "group": "OH", "length_ang": 2.074, "bond_order": 0.66, "charge": -0.87, "hydrogen_bonds_accepted": 1, "angle_from_the_leaving_atom": 83}]}, {"point": "the products' complex", "molecules": "HfSi₂H₁₁O₅F + SiH₄O + H₂O", "free_energy_at_25_C_kJ_per_mol": {"ωB97M-V": -69.5, "PBE0-D3(BJ)": -53.9, "r²SCAN-D4": -65.4, "LC-ωPBE-D3(BJ)": -67.7, "ωB97M-V in C-PCM": -88.1}, "energy_without_thermal_terms_by_ωB97M-V_kJ_per_mol": -136.0, "centre": "Hf2", "centre's_charge": 1.75, "centre's_neighbours": [{"atoms": "Hf2–O7", "group": "OH(Si), which leaves", "length_ang": 3.939, "bond_order": 0, "charge": -0.91, "hydrogen_bonds_accepted": 1}, {"atoms": "Hf2–O1", "group": "OH₂", "length_ang": 2.285, "bond_order": 0.34, "charge": -0.72, "hydrogen_bonds_accepted": 0}, {"atoms": "Hf2–O3", "group": "O(Si)", "length_ang": 2.011, "bond_order": 0.76, "charge": -0.96, "hydrogen_bonds_accepted": 0}, {"atoms": "Hf2–O5", "group": "O(Si)", "length_ang": 2.008, "bond_order": 0.79, "charge": -0.94, "hydrogen_bonds_accepted": 0}, {"atoms": "Hf2–F9", "group": "F", "length_ang": 2.015, "bond_order": 0.63, "charge": -0.6, "hydrogen_bonds_accepted": 0}, {"atoms": "Hf2–O10", "group": "OH", "length_ang": 2.036, "bond_order": 0.74, "charge": -0.82, "hydrogen_bonds_accepted": 1}, {"atoms": "Hf2–O12", "group": "OH₂", "length_ang": 2.32, "bond_order": 0.31, "charge": -0.69, "hydrogen_bonds_accepted": 0}]}], "barrier": {"at_25_C_kJ_per_mol": {"ωB97M-V": 60.3, "PBE0-D3(BJ)": 64.7, "r²SCAN-D4": 59.9, "LC-ωPBE-D3(BJ)": 62.0, "ωB97M-V in C-PCM": 62.1}, "range_over_the_methods_kJ_per_mol": 4.8, "that_range_as_percent_of_ωB97M-V's_barrier": 8, "by_ωB97M-V_it_runs": "from intermediate 1 to saddle 3", "its_parts_by_ωB97M-V_kJ_per_mol": {"energy_in_a_vacuum": 64.6, "the_continuum": -8.3, "zero_point_energy": -2.2, "thermal_enthalpy": -2.5, "minus_T_times_entropy": 8.8}, "the_same_rise_by_the_structures'_B3LYP-D4_kJ_per_mol": 69.1}, "rates": [{"celsius": 25, "barrier_by_ωB97M-V_kJ_per_mol": 60.3, "log10_of_the_rate_per_second_with_1_mol_per_L_of_etchant": {"ωB97M-V": 2.2, "PBE0-D3(BJ)": 1.5, "r²SCAN-D4": 2.3, "LC-ωPBE-D3(BJ)": 1.9, "ωB97M-V in C-PCM": 1.9}}, {"celsius": 80, "barrier_by_ωB97M-V_kJ_per_mol": 61.5, "log10_of_the_rate_per_second_with_1_mol_per_L_of_etchant": {"ωB97M-V": 3.8, "PBE0-D3(BJ)": 3.1, "r²SCAN-D4": 3.8, "LC-ωPBE-D3(BJ)": 3.5, "ωB97M-V in C-PCM": 3.5}}], "net_reaction": {"about": "That bond's reaction with the neutral reagent, between separate molecules in the continuum with no explicit water, each at 1 mol/L but for water, which is pure. Against eight measured equilibria, ωB97M-V's net reactions are 28 kJ/mol (109%) too favourable for the four in which HF replaces a borate's OH, and 6 (47%) off on average for the rest. Against the NBS tables (Wagman et al., J. Phys. Chem. Ref. Data 11, Suppl. 2, 1982), ωB97M-V in SMD hydrates a lone HF 14 kJ/mol (43%) too weakly, and a water 4 kJ/mol (16%) too strongly, which by itself makes the side with HF too high.", "smiles": "F + [OH][Hf]([O][SiH3])([O][SiH3])[O][SiH3] >> O[SiH3] + [OH][Hf]([F])([O][SiH3])[O][SiH3]", "free_energy_at_25_C_kJ_per_mol": {"ωB97M-V": -35.5, "PBE0-D3(BJ)": -33.9, "r²SCAN-D4": -37.7, "LC-ωPBE-D3(BJ)": -36.6, "CCSD(T)": -31.3, "ωB97M-V in C-PCM": -28.4}, "energy_without_thermal_terms_by_ωB97M-V_kJ_per_mol": -32.3}, "other_saddles_or_held_points": {"about": "These are the structures' own B3LYP-D4 energies, with no thermal terms, above the reactants' complex. None is on the paths above.", "list": [{"between": ["intermediate 1", "an intermediate with the bond whole, and a new group other than water on the metal"], "is_a_saddle": true, "energy_kJ_per_mol": 18.1, "changing_bonds_ang": ["O–H 1.25", "O–H 1.39", "O–H 1.17", "O–H 1.09"]}, {"between": ["the products' complex", "intermediate 1"], "is_a_saddle": true, "energy_kJ_per_mol": 48.7, "changing_bonds_ang": ["Hf–O 2.80"]}, {"between": ["the reactants' complex", "an intermediate with the bond whole, and a new group other than water on the metal"], "is_a_saddle": true, "energy_kJ_per_mol": 63.2, "changing_bonds_ang": ["Hf–F 2.74", "F–H 1.02", "O–H 1.40"]}, {"between": ["the reactants' complex", "intermediate 2"], "is_a_saddle": true, "energy_kJ_per_mol": 88.8, "changing_bonds_ang": ["Hf–F 2.56", "O–H 1.40", "F–H 1.03"]}]}, "starts_in_the_search": 9582, "series": ["M(OSiH₃)₂(OH)–OSiH₃, in which what changes is the element M", "Hf(OSiH₃)₂(OH)–OSiH₃ with each etchant"], "structures_ang": {"the separate cluster": ["O -0.761 1.663 2.297", "Hf -0.281 0.534 0.733", "O -0.406 1.582 -0.936", "Si -0.397 2.247 -2.426", "O -1.557 -0.973 0.693", "Si -2.370 -2.359 0.408", "O 1.567 -0.136 0.908", "Si 3.041 -0.835 0.879", "H -0.296 2.467 2.571", "H 0.920 2.038 -3.082", "H -1.450 1.631 -3.275", "H -0.655 3.708 -2.338", "H -1.476 -3.373 -0.212", "H -2.900 -2.913 1.681", "H -3.511 -2.110 -0.511", "H 3.834 -0.413 2.063", "H 3.779 -0.439 -0.350", "H 2.916 -2.316 0.897"], "the reactants' complex": ["O -1.343 -1.186 1.084", "Hf 0.302 -0.237 -0.135", "O 1.427 0.938 -1.288", "Si 1.981 2.232 -2.103", "O 1.676 -0.703 1.231", "Si 2.805 -0.533 2.391", "O 0.324 -1.889 -1.242", "Si 0.023 -3.216 -2.132", "F -2.496 2.280 0.362", "O -1.514 0.590 -1.239", "O -3.457 0.246 1.667", "O -0.249 1.510 1.200", "H -2.167 -0.663 1.350", "H 0.911 2.821 -2.954", "H 3.115 1.845 -2.984", "H 2.459 3.285 -1.166", "H 4.032 0.109 1.845", "H 2.296 0.312 3.505", "H 3.182 -1.859 2.948", "H 0.019 -2.887 -3.583", "H 1.064 -4.252 -1.894", "H -1.301 -3.798 -1.783", "H -1.142 1.934 0.975", "H -2.009 1.304 -0.717", "H -1.340 0.952 -2.122", "H -3.537 0.459 2.609", "H -3.188 1.095 1.220", "H -0.228 1.371 2.160", "H -1.646 -2.061 0.795"], "saddle 1": ["O -1.101 -0.761 1.887", "Hf -0.002 -0.040 0.069", "O 0.527 1.133 -1.452", "Si 0.332 2.452 -2.390", "O 1.774 -0.453 0.901", "Si 2.946 -1.474 1.376", "O 0.109 -1.798 -0.893", "Si 0.910 -2.896 -1.783", "F -1.865 1.973 0.278", "O 0.321 1.832 1.444", "O -3.012 0.946 2.378", "O -2.153 -0.254 -0.754", "H -0.556 -0.916 2.675", "H 0.469 3.701 -1.595", "H -1.007 2.454 -3.039", "H 1.365 2.468 -3.459", "H 4.198 -1.236 0.607", "H 3.249 -1.283 2.820", "H 2.545 -2.894 1.176", "H 0.710 -4.265 -1.237", "H 0.425 -2.888 -3.191", "H 2.372 -2.616 -1.804", "H -2.448 0.680 -0.613", "H 1.097 2.375 1.229", "H -0.482 2.330 1.149", "H -3.906 0.636 2.166", "H -2.704 1.448 1.575", "H -2.223 -0.455 -1.700", "H -1.890 -0.198 2.178"], "intermediate 1": ["O 0.088 2.412 -0.425", "Hf 1.061 0.466 0.235", "O 1.775 -1.210 1.066", "Si 1.602 -2.764 1.517", "O 1.709 0.108 -1.624", "Si 2.314 -0.803 -2.829", "O -0.827 -0.312 -0.138", "Si -1.531 -1.095 -1.387", "F 2.569 1.690 0.770", "O 0.234 1.057 2.297", "O -2.364 0.651 1.840", "O -2.389 2.936 0.324", "H -0.863 2.625 -0.173", "H 0.367 -3.357 0.936", "H 2.764 -3.574 1.062", "H 1.515 -2.877 2.999", "H 2.543 -2.202 -2.378", "H 1.377 -0.836 -3.984", "H 3.611 -0.249 -3.302", "H -1.769 -0.178 -2.535", "H -0.686 -2.220 -1.870", "H -2.843 -1.648 -0.958", "H 0.595 3.233 -0.332", "H 0.460 1.938 2.637", "H -0.753 0.969 2.367", "H -1.952 0.132 1.101", "H -2.993 0.065 2.287", "H -3.027 2.881 -0.405", "H -2.586 2.161 0.901"], "saddle 2": ["O -2.419 0.061 0.449", "Hf -0.596 0.942 -0.067", "O 0.166 0.967 1.787", "Si 1.242 0.545 2.930", "O 0.947 1.727 -1.144", "Si 1.787 2.471 -2.312", "O 0.255 -0.967 -0.477", "Si 1.445 -1.399 -1.519", "F -1.445 2.777 0.061", "O -1.550 0.780 -2.188", "O -0.322 -2.691 1.307", "O -2.363 -1.758 2.208", "H -2.491 -1.006 1.506", "H 0.708 0.846 4.286", "H 1.548 -0.912 2.873", "H 2.522 1.286 2.761", "H 1.021 2.498 -3.591", "H 2.097 3.881 -1.942", "H 3.079 1.779 -2.575", "H 1.507 -2.884 -1.592", "H 1.194 -0.881 -2.889", "H 2.777 -0.912 -1.075", "H -3.231 0.122 -0.071", "H -1.272 1.375 -2.903", "H -2.513 0.686 -2.270", "H -0.067 -1.995 0.582", "H 0.383 -2.666 1.977", "H -3.108 -2.372 2.105", "H -1.298 -2.301 1.785"], "intermediate 2": ["O -1.586 -0.309 -2.013", "Hf -1.593 0.243 0.183", "O -0.031 1.431 -0.328", "Si 1.541 1.833 -0.336", "O -1.300 0.288 2.177", "Si -0.741 1.005 3.525", "O 0.002 -1.432 0.330", "Si 0.585 -2.154 1.726", "F -2.922 -1.279 0.210", "O -3.028 1.643 0.020", "O 0.582 0.081 -3.555", "O 1.529 -1.761 -1.736", "H -1.982 -1.146 -2.302", "H 2.372 0.823 0.374", "H 2.055 1.944 -1.731", "H 1.756 3.149 0.327", "H 0.564 1.676 3.277", "H -0.546 0.004 4.609", "H -1.700 2.033 4.015", "H -0.558 -2.697 2.487", "H 1.339 -1.182 2.547", "H 1.491 -3.246 1.301", "H 0.584 -1.545 -0.499", "H -2.863 2.594 -0.039", "H 2.452 -1.573 -1.504", "H 1.004 0.956 -3.524", "H 1.295 -1.106 -2.434", "H -0.813 -0.128 -2.610", "H 0.515 -0.144 -4.497"], "saddle 3": ["O -1.030 1.340 -1.432", "Hf 0.357 1.198 0.465", "O 1.442 -0.344 1.128", "Si 2.397 -1.622 1.406", "O -1.383 0.603 1.319", "Si -2.948 0.318 1.630", "O -0.239 -1.130 -1.171", "Si -0.942 -2.491 -0.537", "F 1.047 2.290 1.980", "O -0.429 3.381 0.162", "O 1.769 1.558 -1.011", "O 2.075 -0.743 -2.338", "H -1.041 0.391 -1.693", "H 3.816 -1.199 1.571", "H 1.985 -2.335 2.646", "H 2.344 -2.596 0.282", "H -3.773 0.433 0.393", "H -3.144 -1.050 2.181", "H -3.482 1.292 2.623", "H -0.621 -3.669 -1.380", "H -2.402 -2.247 -0.528", "H -0.483 -2.747 0.848", "H 2.097 0.137 -1.864", "H -1.955 1.588 -1.272", "H 0.040 4.078 0.649", "H 1.601 2.225 -1.691", "H 0.660 -1.154 -1.619", "H 2.847 -1.235 -2.020", "H -0.606 3.733 -0.725"], "the products' complex": ["O 0.823 2.322 0.655", "Hf -0.466 1.223 -0.879", "O -0.737 -0.080 0.629", "Si -0.931 -0.807 2.066", "O -1.812 0.436 -2.144", "Si -2.899 -0.684 -2.601", "O 2.544 -1.158 0.008", "Si 2.136 -2.752 0.170", "F -0.284 2.982 -1.845", "O 1.192 0.322 -1.644", "O 2.590 0.805 1.894", "O -2.177 2.417 0.135", "H -2.229 3.380 0.024", "H -1.837 -1.981 1.950", "H -1.521 0.131 3.062", "H 0.369 -1.287 2.610", "H -2.362 -1.518 -3.711", "H -3.246 -1.589 -1.472", "H -4.152 -0.038 -3.077", "H 2.673 -3.207 1.473", "H 0.664 -2.940 0.138", "H 2.734 -3.568 -0.918", "H 1.279 3.128 0.368", "H -2.391 2.239 1.066", "H 2.051 -0.603 -0.680", "H 1.620 0.567 -2.476", "H 2.613 0.018 1.294", "H 1.495 1.773 1.165", "H 2.263 0.469 2.743"]}, "run_times": ["search by a learned potential (OrbMol-v2) plus a model of solvation (29 atoms): 1,207 s on 32 vCPUs (AMD EPYC).", "convergence of saddles, with the descents to their ends, by B3LYP-D4 in C-PCM water, in PySCF, 8 runs (29 atoms): 906 to 1,882 s each on 16 vCPUs (AMD EPYC).", "relaxation of the lowest candidates by B3LYP-D4 in C-PCM water, in PySCF, 6 runs (29 atoms): 46 to 781 s each on 16 vCPUs (AMD EPYC, Intel Xeon).", "search by a learned potential (OrbMol-v2) plus a model of solvation, 6 runs (11 to 29 atoms): 118 to 1,939 s each on 16 vCPUs (AMD EPYC, Intel Xeon).", "vibrations by B3LYP-D4 in C-PCM water, in PySCF, 9 runs (29 atoms): 758 to 1,266 s each on 32 vCPUs (AMD EPYC, Intel Xeon).", "def2-TZVPD single points in PySCF, in four functionals in SMD water, and in ωB97M-V also in C-PCM and a vacuum, 12 runs (29 atoms): 661 to 1,177 s each on 8 vCPUs (AMD EPYC, Intel Xeon).", "relaxation of the lowest candidates by B3LYP-D4 in C-PCM water, in PySCF, 2 runs (14 to 18 atoms): 235 to 309 s each on 8 vCPUs (AMD EPYC).", "vibrations by B3LYP-D4 in C-PCM water, in PySCF, 2 runs (14 to 18 atoms): 201 to 305 s each on 16 vCPUs (AMD EPYC).", "relaxation of the lowest candidates by B3LYP-D4 in C-PCM water, in PySCF, 7 runs (2 to 11 atoms): 12 to 117 s each on 4 vCPUs (AMD EPYC, Intel Xeon).", "vibrations by B3LYP-D4 in C-PCM water, in PySCF, 4 runs (2 to 11 atoms): 7 to 113 s each on 4 vCPUs (AMD EPYC, Intel Xeon).", "def2-TZVPD single points in PySCF, in four functionals in SMD water, and in ωB97M-V also in C-PCM and a vacuum, 6 runs (2 to 18 atoms): 11 to 755 s each on 4 vCPUs (AMD EPYC, Intel Xeon).", "search by a learned potential (OrbMol-v2) plus a model of solvation, 2 runs (2 to 6 atoms): 11 to 18 s each on 4 vCPUs (AMD EPYC)."]}